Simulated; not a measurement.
{"title": "F₂ breaking the Ge–Si dimer bond of (*Si)₂(*SiF)GeF, on Si₀.₅Ge₀.₅(100)-(2×1), with one F on each dimer atom, at site 3", "sort": "cleavage of a dimer bond", "process": "chemical etching, by neutral molecules or atoms in a vacuum, with no ions, light or solvent", "equation": "(*Si)₂(*SiF)GeF + F₂(g) → (*Si)₂GeF₂ + *SiF₂", "notation": "A star marks an atom that is bound to the rest of the solid, a dot a dangling bond, and (g) one molecule or atom in the gas.", "surface": "Si₀.₅Ge₀.₅(100)-(2×1), with one F on each dimer atom. It was made from the H-ended face, with F in place of each H.", "molecules": ["F₂, fluorine"], "series": [{"series": "A molecule breaks one of a surface atom's bonds (the proton's relay: none; the surface: Si₀.₅Ge₀.₅(100)-(2×1), with one F on each dimer atom; the site: 3; the bond: to *SiF (a dimer bond); the atom's end groups: F; the atom's bonds to the solid: 3)", "what_changes": "the etchant", "here": "F₂"}, {"series": "A molecule breaks one of a surface atom's bonds (the etchant: F₂; the proton's relay: none; the surface: Si₀.₅Ge₀.₅(100)-(2×1), with one F on each dimer atom; the site: 3; the atom's end groups: F; the atom's bonds to the solid: 3; the kind of bond: one to the solid)", "what_changes": "the bond", "here": "to *SiF (a dimer bond)"}, {"series": "A molecule breaks one of a surface atom's bonds (the etchant: F₂; the proton's relay: none; the atom's end groups: F; the atom's bonds to the solid: 3; the kind of bond: one to the solid)", "what_changes": "the surface and its site, and where an atom has unlike bonds the one that breaks", "here": "Si₀.₅Ge₀.₅(100)-(2×1), with one F on each dimer atom; site 3; (*Si)₂(*SiF)GeF; bond to *SiF (a dimer bond)"}, {"series": "A molecule breaks one of a surface atom's bonds (the etchant: F₂; the proton's relay: none; the surface: Si₀.₅Ge₀.₅(100)-(2×1), with one F on each dimer atom; the site: 3; the atom's end groups at first: F; the kind of bond: one to the solid; the earlier steps' gas: F₂)", "what_changes": "the number of earlier steps on that atom, and where an atom has unlike bonds the one that breaks", "here": "0, (*Si)₂(*SiF)GeF, bond to *SiF (a dimer bond)"}, {"series": "A molecule breaks one of a surface atom's bonds (the etchant: X₂; the proton's relay: none; the surface: Si₀.₅Ge₀.₅(100)-(2×1), with one X on each dimer atom; the site: atom 50, (*Si)₂(*SiX)GeX; the bond: to *SiX (a dimer bond); the atom's end groups: X; the atom's bonds to the solid: 3)", "what_changes": "the halogen X", "here": "F"}], "method": {"slab": "The slab was cut from the bulk crystal, with 7 atomic layers and an H-capped back. The lowest 2 layers and their H are held. For this record DFT relaxed all but the 32 held atoms of the slab's 80 (Ge₂₈Si₂₈H₁₆F₈), in a periodic cell of 11.07 by 11.07 Å at 90° (1.22 nm²) that is 25 Å high.", "dft": "Plane-wave PAW DFT, with a cutoff of 570 eV (around which the plane waves fade out), a 2×2 mesh of k-points shifted from Γ by 0.5 and 0.5 of a step, Gaussian smearing of 0.01 eV and a dipole correction. Each gas is one molecule in a box, at the same cutoff. Structures were converged on r²SCAN+rVV10's own forces, to 0.03 eV/Å unless a doubt says otherwise, by our optimiser, in which a learned potential only chooses the next point. Each energy is then a single point with a search for lower electronic states, magnetic ones included. The values in HSE06-D3(BJ), rev-vdW-DF2, RPBE and ωB97M-V are such single points on r²SCAN+rVV10's structures, and not those methods' own minima or saddles. RPBE has no dispersion term, so can put a state that dispersion binds, as it does a large adsorbed molecule, far too high.", "search": "Paths were searched with the potential PET-MAD (PET-MAD-S 1.6, learned from r²SCAN without spin), with D3(BJ) added. From 1 choice of reacting atoms it relaxed 80 poses with the bonds half made, tried to climb from 16 of them to saddles, and drove the bonds from 26 other starts, and found 3 paths, repeats included. One of the lowest paths was then tried in DFT. A path, or another reaction altogether, may exist. Beside those counts, a second search from 33 new starts, with another learned potential, offered DFT no further path. Paths that begin after some other reaction were refused. That was so for 9 of the first search's tries, so another reaction may come first. Products with no other broken bond were also sought from every side of the bond. DFT also relaxed an adsorbed form that an earlier search had met on this surface, for this step or another. That gave the adsorbed complex. In a further try DFT led the etchant to the bond along 1 open line, which PET-MAD had helped to choose. On a line, one of the etchant's atoms was held near points 0.2 Å apart while the rest relaxed roughly, and was then let go. Saddles were sought freely from the humps of any line that ended as asked. Of 1 start, none gave the step's new bonds with no other change, and 1 took the etchant to another atom or bond.", "zero_point_terms": "They are harmonic, from the vibrations of 11 atoms at and around the reacting bonds, with all the others held.", "warnings": "The optimiser's points go through the program's interface for dynamics, which can warn of a trajectory's energy whenever the search jumps to an unrelated structure. A real change of electronic state at a given structure shows against its single point, and is then listed as a doubt."}, "known_errors": ["Where 17 saddles from the same search were set against experiments, mostly for small molecules on silicon and metals, r²SCAN+rVV10's energy from the gas was off by 0.38 eV on average (70% of their mean size), and too low in 16. Against seven measured activation energies of eliminations from silanes, halodisilanes and germanes in the gas, r²SCAN+rVV10 with zero-point terms was off by 0.18 eV on average (8%), and missed our mark on the changes between like reactions (0.28 eV off, or about 100% of their mean size). On those molecules ωB97M-V (7%) and CCSD(T) (5%) met our marks. The highest step of one atom's removal didn't predict the measured activation energies of eight whole etches of Si and SiO₂, and missed our mark. Three of those, all by halogens or their atoms, had a stage for which no path to a stable product was found, and the other five were off by 0.8 eV on average (about 80%).", "In a random 44 steps with a whole barrier, a harder search from another seed moved that by a mean 0.04 eV (3%), and lowered no highest saddle by over 0.05 eV, but in two it found only a barrier 0.3 or 0.5 eV (5 or 48%) higher. Of eight with a partial or stray path, it lowered one by 1.05 eV (75% of those barriers' mean). Of 11 with no barrier, it gave a saddle in one. ", "Energies are electronic ones, extrapolated to no smearing, with no zero-point, thermal or entropy terms and no spin–orbit coupling. They hold for this slab and coverage, and the slab's size wasn't varied for this case."], "doubts": ["In this step both of the molecule's halves form new bonds. A step in which one atom is taken and the rest escapes as a radical wasn't searched, and may be easier.", "The alloy is one random arrangement, with each layer half Ge and every dimer Si–Ge, whereas Ge gathers at a real face."], "reacting_bonds": {"mechanism_searched": "The reacting Ge atom gains F, and the Si atom from which it parts gains F.", "where_the_product's_search_began": "directly", "bonds_to_form": ["Ge50–F81", "Si53–F82"], "bonds_to_break": ["F81–F82", "Ge50–Si53"]}, "outcome": "No path for this step was found, so the barrier is unknown. The search ended thus: “A fragment took another site first.” The product is the lowest that a separate search with the potential found, relaxed by DFT.", "values": [{"quantity": "barrier", "definition": "No path was found.", "eV": null}, {"quantity": "adsorption energy", "definition": "The energy of the adsorbed complex less that of the reactants apart. It's negative where the gas binds, before it reacts. Only places near the reacting sites were searched.", "eV": {"r²SCAN+rVV10": -0.28, "HSE06-D3(BJ)": -0.04, "rev-vdW-DF2": -0.19, "RPBE": 0.18}, "agreement": "The slab's 3 methods with dispersion agree on the sign, and span 0.24 eV, or 86% of r²SCAN+rVV10's value. RPBE, without dispersion, has the opposite sign to r²SCAN+rVV10.", "zero_point_term_to_add_eV": {"r²SCAN+rVV10": 0.03}}, {"quantity": "reaction energy", "definition": "The energy of the surface after the step less that of the reactants apart. It's negative where the step releases energy.", "eV": {"r²SCAN+rVV10": -7.71, "HSE06-D3(BJ)": -7.41, "rev-vdW-DF2": -7.2, "RPBE": -6.51, "ωB97M-V": -7.79}, "agreement": "The slab's 4 methods with dispersion agree on the sign, and span 0.59 eV, or 8% of r²SCAN+rVV10's value. RPBE, without dispersion, has the same sign as r²SCAN+rVV10.", "zero_point_term_to_add_eV": {"r²SCAN+rVV10": 0.07}}], "states": {"about": "All of these are r²SCAN+rVV10's, unless a key names another method. An atom's number is its place in the cell, and a bonded neighbour is any atom within about 1.3 times the sum of the covalent radii, which at a saddle can be a mere contact. Energies count from the surface before the step, with any arriving gas far away. Bader's charges are left out where their basins were doubtful, and on a slab with covalent bonds between like atoms, where their signs can mislead. Löwdin's are on another scale, and are too positive by the electrons that their orbitals miss, as their mean shows. A slab's gap and edges are those of the whole thin slab at its k-points, surface states and underside included, so they aren't the material's own. Those points omit Γ, so they can overstate even the slab's gap, and serve only to compare states. Where a molecule has no bound empty level, its LUMO is a state of its box. The dipole is the whole cell's, and is positive where its positive end is on top.", "in_order": [{"state": "the surface before the step", "is": "a minimum", "lengths_Å": {"Ge50–Si53": 2.46}, "bonded_neighbours_Å": {"Ge50": "F74 1.74, Si47 2.40, Si42 2.41, Si53 2.46", "Si53": "F77 1.59, Ge46 2.38, Ge45 2.39, Ge50 2.46"}, "loewdin_charges_e": {"Ge50": 0.53, "Si53": 0.78, "mean of all atoms": 0.04}, "gap_eV": {"r²SCAN+rVV10": 1.4, "HSE06-D3(BJ)": 1.82}, "band_edges_from_the_vacuum_eV": {"r²SCAN+rVV10": {"highest_filled": -7.02, "lowest_empty": -5.61}, "HSE06-D3(BJ)": {"highest_filled": -7.36, "lowest_empty": -5.54}}, "dipole_e_Å": -1.38}, {"state": "the arriving gas", "is": "a molecule of F₂", "lengths_Å": {"F81–F82": 1.4}, "bonded_neighbours_Å": {"F81": "F82 1.40", "F82": "F81 1.40"}, "loewdin_charges_e": {"F81": 0.02, "F82": 0.02, "mean of all atoms": 0.02}, "homo_lumo_gap_eV": {"r²SCAN+rVV10": 4.73, "HSE06-D3(BJ)": 7.19}}, {"state": "the adsorbed complex", "is": "a minimum off the path, the lowest that was found with the gas whole, which may lie at another site", "energy_eV": -0.28, "lengths_Å": {"F81–F82": 1.42, "F81–F74": 2.35, "F82–F76": 2.36}, "bonded_neighbours_Å": {"F74": "Ge50 1.75", "F76": "Ge52 1.75", "F81": "F82 1.42", "F82": "F81 1.42"}, "loewdin_charges_e": {"F74": -0.45, "F76": -0.45, "F81": 0.0, "F82": 0.0, "mean of all atoms": 0.04}, "gap_eV": {"r²SCAN+rVV10": 1.06, "HSE06-D3(BJ)": 1.83}, "dipole_e_Å": -1.38}, {"state": "the surface after the step", "is": "a minimum", "energy_eV": -7.71, "lengths_Å": {"Ge50–F81": 1.72, "Si53–F82": 1.58, "F81–F82": 2.66, "Ge50–Si53": 4.22}, "bonded_neighbours_Å": {"Ge50": "F81 1.72, F74 1.77, Si47 2.39, Si42 2.40", "Si53": "F82 1.58, F77 1.59, Ge46 2.37, Ge45 2.37", "F81": "Ge50 1.72", "F82": "Si53 1.58"}, "loewdin_charges_e": {"Ge50": 1.04, "Si53": 1.31, "F81": -0.44, "F82": -0.44, "mean of all atoms": 0.04}, "gap_eV": {"r²SCAN+rVV10": 1.4, "HSE06-D3(BJ)": 1.83}, "band_edges_from_the_vacuum_eV": {"r²SCAN+rVV10": {"highest_filled": -7.02, "lowest_empty": -5.62}, "HSE06-D3(BJ)": {"highest_filled": -7.37, "lowest_empty": -5.54}}, "dipole_e_Å": -1.4}]}, "structures": {"about": "Positions in Å of the reacting groups and the atoms that hold them, with the vacuum along +z. The minima and saddles are r²SCAN+rVV10's. The slab is periodic in its plane, so two bonded atoms may be printed a cell apart.", "the surface before the step": "Si42 6.96 6.85 13.84; Ge45 9.67 4.22 13.86; Ge46 12.37 6.95 13.94; Si47 9.76 9.64 13.92; Ge50 8.81 7.77 15.08; Si53 10.54 6.03 15.15; F74 8.31 8.20 16.69; F77 10.88 5.62 16.65", "the surface after the step": "Si42 6.91 6.82 13.83; Ge45 9.66 4.17 13.83; Ge46 12.40 6.96 13.93; Si47 9.80 9.71 13.90; Ge50 8.17 8.42 15.10; Si53 11.14 5.42 15.20; F74 6.92 9.63 15.39; F77 12.18 4.37 15.79; F81 8.54 7.99 16.72; F82 10.38 6.08 16.41"}, "run_times": ["r²SCAN+rVV10 relaxation, with the learned potential PET-MAD choosing the steps, 8 runs (80 to 82 atoms): 42 to 130 s each on 16 vCPUs (AMD EPYC, AMD EPYC 9755, Intel Xeon).", "r²SCAN+rVV10 single point, with a search for lower electronic states, 11 runs (80 to 82 atoms): 64 to 310 s each on 16 vCPUs (AMD EPYC, Intel Xeon, Intel Xeon 6975P-C).", "search for the step's paths with the learned potential PET-MAD and D3(BJ), 2 runs (82 atoms): 502 to 5,707 s each on 16 vCPUs (AMD EPYC, Intel Xeon).", "starts for a second search with the learned potential PET-MAD and D3(BJ), 2 runs (82 atoms): 139 to 302 s each on 8 vCPUs (AMD EPYC, Intel Xeon).", "searches for saddles and their ends with a learned potential, and not DFT, 2 runs (82 atoms): 154 to 215 s each on one shared H100.", "r²SCAN+rVV10 relaxation of a molecule in the DFT code, with the learned potential PET-MAD choosing the steps (2 atoms): 16 s on 8 vCPUs (AMD EPYC).", "r²SCAN+rVV10 single point of a molecule in the DFT code, with a search for lower electronic states (2 atoms): 18 s on 8 vCPUs (AMD EPYC).", "r²SCAN+rVV10 search for saddles and their ends in the DFT code, with the learned potential PET-MAD choosing the steps, 2 runs (82 atoms): 2,091 to 6,304 s each on 16 vCPUs (AMD EPYC).", "search for the lowest product with the learned potential PET-MAD and D3(BJ) (82 atoms): 178 s on 16 vCPUs (AMD EPYC).", "rev-vdW-DF2 single point of a molecule in the DFT code, with a search for lower electronic states (2 atoms): 8 s on 8 vCPUs (AMD EPYC).", "RPBE single point of a molecule in the DFT code, with a search for lower electronic states (2 atoms): 5 s on 8 vCPUs (AMD EPYC).", "HSE06-D3(BJ) single point of a molecule in the DFT code, with a search for lower electronic states (2 atoms): 14 s on 8 vCPUs (AMD EPYC).", "ωB97M-V single point of a molecule in the DFT code, with a search for lower electronic states (2 atoms): 33 s on 8 vCPUs (AMD EPYC).", "rev-vdW-DF2 single point, with a search for lower electronic states, 3 runs (80 to 82 atoms): 61 to 186 s each on 16 vCPUs (AMD EPYC, AMD EPYC 9755, Intel Xeon).", "RPBE single point, with a search for lower electronic states, 3 runs (80 to 82 atoms): 51 to 156 s each on 16 vCPUs (AMD EPYC, AMD EPYC 9755).", "HSE06-D3(BJ) single point, with a search for lower electronic states, 2 runs (80 to 82 atoms): 19 to 24 s each on one H200.", "ωB97M-V single point, with a search for lower electronic states, 2 runs (80 to 82 atoms): 52 to 57 s each on one H200.", "r²SCAN+rVV10 force constants by finite differences in the DFT code, 7 runs (80 to 82 atoms): 753 to 1,648 s each on 16 vCPUs (AMD EPYC 9755).", "r²SCAN+rVV10 force constants by finite differences in the DFT code (2 atoms): 20 s on 8 vCPUs (AMD EPYC).", "HSE06-D3(BJ) single point, with a search for lower electronic states (82 atoms): 21 s on one H100.", "rev-vdW-DF2 single points on 3 structures in the DFT code, with a search for lower electronic states (82 atoms): 322 s on 16 vCPUs (Intel Xeon 6975P-C).", "RPBE single points on 3 structures in the DFT code, with a search for lower electronic states (82 atoms): 277 s on 16 vCPUs (Intel Xeon 6975P-C).", "HSE06-D3(BJ) single points on 3 structures in the DFT code, with a search for lower electronic states (82 atoms): 62 s on one H100.", "single points of a molecule or a capped cluster in HSE06-D3(BJ), ωB97M-V, r²SCAN+rVV10, in a triple-zeta basis, in the DFT code, 2 runs (2 to 28 atoms): 4 to 38 s each on 8 vCPUs (AMD EPYC).", "single points of a molecule or a capped cluster in HSE06-D3(BJ), ωB97M-V, r²SCAN+rVV10, in a triple-zeta basis, in the DFT code, 3 runs (30 atoms): 30 to 53 s each on 16 vCPUs (AMD EPYC, AMD EPYC 9755).", "search for open lines to the bond with the learned potential PET-MAD and D3(BJ) (82 atoms): 339 s on 16 vCPUs (Intel Xeon).", "r²SCAN+rVV10 search for a direct attack in the DFT code, with the learned potential PET-MAD choosing the steps (82 atoms): 834 s on 16 vCPUs (Intel Xeon).", "search for an intact product with the learned potential PET-MAD and D3(BJ) (82 atoms): 398 s on 16 vCPUs (AMD EPYC)."]}